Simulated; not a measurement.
{"formula": "PbFe2(AsO4)2(OH)2", "space_group": "C2/m", "property": "effective masses", "method": {"name": "r²SCAN+U without spin–orbit coupling or phonons, as the bare bands' conductivity masses, averaged over each edge's carriers at 300 K", "program": "The DFT code and BoltzTraP2 26.3.1"}, "notes": ["A carrier's mass is the harmonic mean over directions.", "The distance to the next band is the least at one k-point, among the states within 0.1 eV of the edge.", "Spin–orbit coupling on its heavy atoms can change the masses markedly.", "The moments are held in their order, which a real crystal may have lost at 300 K. Another order, even of nearly the same energy, can halve or double a heavy mass.", "Values are capped at 50 mₑ. A heavier mass is only rough, and the interpolation's noise can make it far too light.", "These masses can depend strongly on the U, and with the same U two codes differed by a quarter in one of our tests. Real carriers in such a crystal may hop as small polarons, which are left out.", "The remaining notes are on the crystal's structure and ground state.", "In our tests on oxides, the gap in r²SCAN with a U missed measured ones by 0.5 eV on average, and was about as often too wide as too narrow.", "r²SCAN+U can choose the wrong magnetic order, or give one to a crystal that really has none."], "caution": "Some of these results are doubtful; see the notes after them.", "structure": {"cell": {"a": 9.109, "b": 6.23, "c": 7.624, "beta": 114.01}, "sites": [["Pb", "2a", 0, 0, 0], ["Fe", "4f", 0.25, 0.25, 0.5], ["H", "4i", 0.2156, 0, 0.7383], ["As", "4i", 0.4194, 0, 0.2155], ["O", "4i", 0.1776, 0, 0.5983], ["O", "4i", 0.283, 0, 0.991], ["O", "4i", 0.3121, 0, 0.3591], ["O", "8j", 0.0353, 0.2761, 0.269]], "relaxed_in": "r²SCAN+U (U = 2.5 eV on Fe)", "starting_structure": "a measured one from the Crystallography Open Database"}, "values": {"electron_mass_mₑ": 17, "electron_masses_by_direction_mₑ": {"along a": 7.2, "normal to the ab plane": "over 50", "along b": "over 50"}, "electron_density_of_states_mass_mₑ": 13, "effective_density_of_conduction_states_at_300_K_per_cm3": 1.1e+21, "distance_to_the_next_conduction_band_of_its_spin_eV": 0.0, "hole_mass_mₑ": 1.8, "hole_masses_by_direction_mₑ": {"at 13° from [101]": 1.1, "along b": 1.6, "at 2° from [10−1]": 5.1}, "hole_density_of_states_mass_mₑ": 1.9, "effective_density_of_valence_states_at_300_K_per_cm3": 6.6e+19, "distance_to_the_next_valence_band_of_its_spin_eV": 0.09}, "ground_state": {"method": "r²SCAN+U", "program": "dft", "energy_above_hull_meV_per_atom": 6, "magnetic_order": "antiferromagnetic"}, "notes_on_the_results": {"notes": ["Electrons: 7.17 mₑ along a, 54 normal to the ab plane and 56 along b, with a harmonic mean of 17.1. Their density-of-states mass, with all bands and valleys, is 12.5 mₑ. At the edge's own wavevector, the next band of its spin lies 0.17 eV higher. Among the states within 0.1 eV of the edge, that vertical distance falls to zero.", "The magnetic cell is twice as large as the crystal's primitive cell. That folds the bands, so the next band can be the same one, brought from another wavevector."], "on_the_method": {"known_error": "We have no test on magnets or on bands as narrow as its electrons', whose masses depend strongly on the functional and the U, and whose real carriers often hop as small polarons."}}, "run_times": {"this_property": ["r²SCAN+U single point with band energies, 5 runs (34 atoms, 100 k-points, spin-polarised): from 36 s (bands at 46 k-points) to 2.2 min (bands at 320 k-points) on 16 vCPUs (AMD EPYC), summing to 6.7 min.", "BoltzTraP2, band interpolation and Boltzmann transport (34 atoms, 20 bands, 466 irreducible k-points): 9 s on 4 vCPUs (AMD EPYC).", "Together these used 1.8 vCPU-hours."]}}